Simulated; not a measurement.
{"material": "Pnma SrRuO₃(010) on Im-3m Fe(100)", "family": "joints between two conductors", "design": {"substrate": "Fe", "film": "SrRuO3", "fit": 1}, "method": "One abrupt interface between two stoichiometric slabs in vacuum, at 0 K, with the film strained to the substrate. Each crystal was relaxed beforehand in r²SCAN+rVV10 in VASP. The learned potential PET-MAD ranked its faces and endings, and with D3 chose the arrangement, and but for a ferromagnet set the film's thinning and inner displacements and each slab's far face, which DFT holds as they are. r²SCAN+rVV10 in our DFT code (PAW, 480 eV, dipole correction) relaxed up to 6 Å on each side of the interface, and the same atoms of each slab alone, for up to three pairs of endings. The values are those of the pair with the highest work of separation less what its two cuts cost in the potential.", "check_against_measurements": {"summary": "The works were compared with published values for 30 pairs. The 6 pairs of solid elements, whose values rest on estimated surface energies, were 0.27 J/m² off (root mean square), but the 24 of a metal on a carbide, nitride or boride, mostly measured as liquid drops and then raised by 28% (the median by which the solid metals' calculated surface energies exceed their liquids' measured surface tensions), were 1.3 J/m² too high on average, and their differences hardly beat predicting none (1.15 against 1.26 J/m²). The work functions of 41 faces, nearly all of elements, were 0.31 eV off, and 0.11 eV too low on average. Works between other compounds, and the distance, are unchecked. About a fifth of the library was added after this comparison: most of its magnets, ordered alloys and semimetals, every crystal of over 24 atoms, and those with Pr, Nd or a noble gas.", "properties": {"work of separation": {"bar": "missed, with an error in a change of 1.18 J/m², against a bar of 0.45 and 1.44 for predicting no change", "least_change_taken_as_resolved": "1.45 J/m²"}, "contact potential": {"bar": "missed, with an error in a change of 0.41 eV, against a bar of 0.30 and 0.82 for predicting no change", "least_change_taken_as_resolved": "0.45 eV"}}}, "warnings": ["Nothing tests whether the two crystals would react, or whether this interface could be grown. Other faces, endings or oxygen contents can give very different values."], "substrate": {"formula": "Fe", "space_group": "Im-3m", "lattice_lengths_A": [2.855, 2.855, 2.855], "face": "(100)", "cells_in_the_ending": 1, "outer_planes_before_relaxing": "Fe, Fe at 1.4 Å, Fe at 2.9 Å", "bare_work_function_eV": 3.84}, "film": {"formula": "SrRuO3", "space_group": "Pnma", "lattice_lengths_A": [5.531, 7.848, 5.568], "face": "(010)", "cells_in_the_ending": 1, "outer_planes_before_relaxing": "Ru₂O₂, O₂ at 0.5 Å, Sr₂O₂ at 2.2 Å", "bare_work_function_eV": 4.96}, "fit": "1 cell of SrRuO₃(010) on 4 of Fe(100), with [001] along [001], in 32.6 Å² and 66 atoms; the film is strained by +3.2% and +2.5% in the plane and −3.2% along its normal", "values": {"work_of_separation_J_per_m2": 4.42, "shortest_distance_across_A": 1.86, "contact_potential_eV": 1.13}, "standard_errors": {}, "definitions": {"work_of_separation_J_per_m2": "The energy to part the interface into two relaxed slabs, with the film still strained.", "shortest_distance_across_A": "The shortest distance between an atom of the substrate and one of the film.", "contact_potential_eV": "The film's work function less the substrate's, on the bare faces that join."}, "search": ["the learned potential PET-MAD, with D3's dispersion, relaxed 32 placings of 2 pairs of endings, and has a work of separation of 6.70 J/m² for this one", "SrRuO₃ ends, before relaxing and in one cell of its face, in Ru₂O₂, O₂ at 0.5 Å, Sr₂O₂ at 2.2 Å", "the potential has no spin, and was given Cr in place of Fe", "in the search, ferromagnetic Fe kept its bulk's structure throughout", "in the search, ferromagnetic SrRuO₃ kept its bulk's structure throughout"], "other_endings": [], "bonding": "shortest distance across 1.86 Å (O–Fe, the film's atom first); contacts within 1.17 times their covalent radii and 0.7 Å of both atoms' shortest: O–Fe 12.3 per nm² at 1.86–1.95 Å, Ru–Fe 18.4 per nm² at 2.62–3.16 Å", "structure": {"cell_A": [[5.71, 0.0, 0.0], [0.0, 5.71, 0.0], [0.0, 0.0, 35.84]], "symbols": "Fe Fe Fe Fe Fe Fe Fe Fe Fe Fe Fe Fe Fe Fe Fe Fe Fe Fe Fe Fe Fe Fe Fe Fe Fe Fe Fe Fe Fe Fe Fe Fe Fe Fe Fe Fe Sr Sr O O O O Ru Ru O O Sr Sr O O O O Ru Ru O O Sr Sr O O O O Ru Ru O O", "substrate_atoms": 36, "positions_from_the_learned_potential_A": [[0.0, 0.0, 6.53], [1.43, 1.43, 7.96], [0.0, 0.0, 9.39], [1.43, 1.43, 10.81], [0.0, 0.0, 12.24], [1.43, 1.43, 13.67], [0.0, 0.0, 15.1], [1.43, 1.43, 16.52], [0.0, 0.0, 17.95], [0.0, 2.86, 6.53], [1.43, 4.28, 7.96], [0.0, 2.86, 9.39], [1.43, 4.28, 10.81], [0.0, 2.86, 12.24], [1.43, 4.28, 13.67], [0.0, 2.86, 15.1], [1.43, 4.28, 16.52], [0.0, 2.86, 17.95], [2.86, 0.0, 6.53], [4.28, 1.43, 7.96], [2.86, 0.0, 9.39], [4.28, 1.43, 10.81], [2.86, 0.0, 12.24], [4.28, 1.43, 13.67], [2.86, 0.0, 15.1], [4.28, 1.43, 16.52], [2.86, 0.0, 17.95], [2.86, 2.86, 6.53], [4.28, 4.28, 7.96], [2.86, 2.86, 9.39], [4.28, 4.28, 10.81], [2.86, 2.86, 12.24], [4.28, 4.28, 13.67], [2.86, 2.86, 15.1], [4.28, 4.28, 16.52], [2.86, 2.86, 17.95], [1.4, 1.45, 29.31], [4.3, 4.3, 29.31], [1.74, 4.15, 29.31], [3.96, 1.3, 29.31], [5.54, 2.91, 27.63], [0.16, 0.06, 27.63], [4.28, 1.32, 27.41], [1.42, 4.18, 27.41], [3.02, 5.44, 27.19], [2.69, 2.58, 27.19], [1.44, 1.19, 25.51], [4.26, 4.05, 25.51], [1.11, 4.2, 25.51], [4.59, 1.34, 25.51], [2.69, 2.58, 23.83], [3.02, 5.44, 23.83], [1.42, 4.18, 23.61], [4.28, 1.32, 23.61], [0.16, 0.06, 23.39], [5.54, 2.91, 23.39], [1.4, 1.45, 21.71], [4.3, 4.3, 21.71], [1.74, 4.15, 21.71], [3.96, 1.3, 21.71], [5.54, 2.91, 20.03], [0.16, 0.06, 20.03], [4.28, 1.32, 19.81], [1.42, 4.18, 19.81], [3.02, 5.44, 19.59], [2.69, 2.58, 19.59]], "relaxed_positions_A": [[0.0, 0.0, 6.53], [1.43, 1.43, 7.96], [0.0, 0.0, 9.39], [1.43, 1.43, 10.81], [0.0, 0.0, 12.24], [1.43, 1.42, 13.66], [-0.0, -0.01, 15.1], [1.41, 1.41, 16.5], [0.01, -0.01, 18.02], [0.0, 2.86, 6.53], [1.43, 4.28, 7.96], [0.0, 2.86, 9.39], [1.43, 4.28, 10.81], [0.0, 2.86, 12.24], [1.43, 4.28, 13.67], [-0.0, 2.84, 15.1], [1.41, 4.26, 16.53], [-0.02, 2.84, 18.02], [2.86, 0.0, 6.53], [4.28, 1.43, 7.96], [2.86, 0.0, 9.39], [4.28, 1.43, 10.81], [2.86, 0.0, 12.24], [4.28, 1.42, 13.67], [2.85, -0.01, 15.1], [4.3, 1.41, 16.53], [2.85, -0.03, 17.92], [2.86, 2.86, 6.53], [4.28, 4.28, 7.96], [2.86, 2.86, 9.39], [4.28, 4.28, 10.81], [2.86, 2.86, 12.24], [4.28, 4.28, 13.66], [2.85, 2.84, 15.1], [4.3, 4.27, 16.5], [2.85, 2.82, 17.92], [1.4, 1.49, 29.35], [4.3, 4.35, 29.35], [1.74, 4.2, 29.35], [3.96, 1.34, 29.35], [5.54, 2.96, 27.67], [0.16, 0.11, 27.67], [4.28, 1.37, 27.45], [1.42, 4.22, 27.45], [3.02, 5.48, 27.23], [2.68, 2.63, 27.23], [1.44, 1.24, 25.55], [4.26, 4.09, 25.55], [1.11, 4.24, 25.55], [4.59, 1.39, 25.55], [2.74, 2.67, 23.86], [2.96, 5.52, 23.86], [1.4, 4.22, 23.62], [4.3, 1.36, 23.62], [0.11, 0.05, 23.4], [5.59, 2.91, 23.4], [1.44, 1.46, 21.67], [4.26, 4.31, 21.67], [1.74, 4.14, 21.71], [3.96, 1.29, 21.71], [5.62, 2.89, 19.96], [0.08, 0.04, 19.96], [4.28, 1.39, 19.69], [1.42, 4.25, 19.69], [2.97, 5.55, 19.78], [2.74, 2.69, 19.78]], "largest_force_eV_per_A": 0.074}, "run_times": ["structure search with the learned potential PET-MAD and D3 (66 atoms): 117 s on 16 vCPUs (AMD EPYC).", "r²SCAN+rVV10 relaxation of a slab in our DFT code, 3 runs (30 to 66 atoms): 106 to 993 s each on 16 vCPUs (AMD EPYC).", "r²SCAN+rVV10 single point of a slab in our DFT code, 3 runs (30 to 66 atoms): 39 to 329 s each on 16 vCPUs (AMD EPYC, Intel Xeon)."]}